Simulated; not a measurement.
{"formula": "Na3Mg2RuO6", "space_group": "C2/m", "property": "electric field gradients and quadrupole couplings", "method": {"name": "r²SCAN", "program": "dft", "known_error": "In our tests on 74 crystals, none a known magnet or with a U, 83 quadrupole couplings lay typically 10% from the measured ones, but small ones can be far off, and in four salts with nearly degenerate d orbitals Fe's Mössbauer splittings were mostly 1.6 to 3 times too large."}, "notes": ["The gradients are for atoms at rest. Vzz is the tensor's principal value of largest size. A coupling is the size of eQVzz/h, for the isotope's tabulated quadrupole moment Q (Stone, IAEA, INDC(NDS)-0833, 2021). A site's number counts its element's sites in the structure's order.", "The gradients are those of the magnetic state, whose order, uneven filling of the orbitals or slight distortion can give a site a gradient or an asymmetry that the structure's symmetry forbids. Where it makes a site's atoms differ, the largest is given. An NQR line leaves out the hyperfine field of that order, which would split it.", "The remaining notes are on the crystal's structure and ground state.", "A non-collinear magnetic order, of which none was calculated, may be lower.", "r²SCAN can choose the wrong magnetic order, or give one to a crystal that really has none."], "caution": "The crystal's structure or ground state is in some doubt; see the notes after the results.", "values": {"sites": {"Na1": {"Vzz_1e21_V_per_m2": -1.43, "asymmetry": 0.57, "Vzz_axis": "at 39° to its shortest bond (to O)", "isotope": "23Na", "quadrupole_coupling_size_MHz": 3.59, "highest_NQR_line_MHz": 1.89}, "Na2": {"Vzz_1e21_V_per_m2": -1.22, "asymmetry": 0.09, "Vzz_axis": "at 34° to its shortest bond (to O)", "isotope": "23Na", "quadrupole_coupling_size_MHz": 3.06, "highest_NQR_line_MHz": 1.53}, "Mg": {"Vzz_1e21_V_per_m2": 0.63, "asymmetry": 0.01, "isotope": "25Mg", "quadrupole_coupling_size_MHz": 3.04, "highest_NQR_line_MHz": 0.913}, "Ru": {"Vzz_1e21_V_per_m2": 1.76, "asymmetry": 0.49, "isotope": "101Ru", "quadrupole_coupling_size_MHz": 19.6, "highest_NQR_line_MHz": 5.63}, "O1": {"Vzz_1e21_V_per_m2": 6.62, "asymmetry": 0.03, "isotope": "17O", "quadrupole_coupling_size_MHz": 4.1, "highest_NQR_line_MHz": 1.23}, "O2": {"Vzz_1e21_V_per_m2": 6.67, "asymmetry": 0.03, "isotope": "17O", "quadrupole_coupling_size_MHz": 4.13, "highest_NQR_line_MHz": 1.24}}}, "structure": {"cell": {"a": 5.264, "b": 9.114, "c": 5.605, "beta": 108.34}, "sites": [["Na", "2a", 0, 0, 0], ["Na", "4g", 0, 0.3305, 0], ["Mg", "4h", 0, 0.1665, 0.5], ["Ru", "2d", 0, 0.5, 0.5], ["O", "4i", 0.2524, 0, 0.702], ["O", "8j", 0.2256, 0.342, 0.7032]], "relaxed_in": "r²SCAN", "starting_structure": "a calculated one, made by putting other elements into a structure from the Materials Project or the Crystallography Open Database and relaxing it with the learned potential PET-OMat"}, "ground_state": {"method": "r²SCAN", "program": "dft", "energy_above_hull_meV_per_atom": 0, "magnetic_order": "antiferromagnetic"}, "notes_on_the_results": {"notes": ["The remaining notes are on the crystal's structure and ground state.", "Without a U, the gap in r²SCAN of a compound with moments on an open d shell can be several times too narrow.", "The ground state leaves out spin–orbit coupling, which is strong on Ru, and can change or remove the moments, and with them the order and any gap."]}, "run_times": {"this_property": ["r²SCAN single point with electric field gradients (24 atoms, 144 k-points, spin-polarised): 13 s on 16 vCPUs (Intel Xeon)."]}}